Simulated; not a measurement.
{"material": "A free film of antipolar orthorhombic (Pbca) ZrO2 with (010) faces, 5 layers of cations thick, at its crystal's own lattice, bare", "series": ["A free film of ZrO2 with faces that come from the fluorite cube's {100}, 5 layers of cations thick, at its crystal's own lattice, bare. What changes is the phase and its face.", "A free film of antipolar orthorhombic (Pbca) ZrO2 with (010) faces, at its crystal's own lattice, bare. What changes is the thickness.", "A free film of a compound in the phase antipolar orthorhombic (Pbca) with (010) faces, 5 layers of cations thick, at its crystal's own lattice, bare. What changes is the compound."], "method": "Plane-wave PAW DFT in VASP 6.6.1, with static nuclei and a 600 eV cutoff, on a neutral periodic film of Zr20O40 with 14 Å of vacuum and a dipole correction. It was cut from the crystal's r²SCAN+rVV10 structure (indexed on a cell of 10.068, 5.263 and 5.085 Å at 90.0°, 90.0° and 90.0°), with a face of 5.085 × 10.068 Å at 90.0°. Energies are on a 2×1 k-mesh that is shifted off Γ. Levels are on a 2×2 one with Γ, which can miss a band's edge, and so are HSE06's energies, as differences from r²SCAN+rVV10's. One-shot HSE06 is HSE06's energy and levels on r²SCAN+rVV10's orbitals, without self-consistency. There is no vibrational energy, substrate or electrode. The learned potential PET-MAD, with an electrostatic term of ours, relaxed 1585 arrangements of a face on 5 cuts of the crystal, with the inside held, and then 79 whole films. It also relaxed 15 starts made from the forms that like films take at another thickness or strain, in a smaller cell or in a like compound. With steps from PET-MAD, r²SCAN+rVV10 relaxed 4 structures, and this is the lowest that keeps the phase. The others ended +0.04, +0.14 and -1.13 eV from it. No larger cell was searched, and no other phase unless this film or a like one fell into it. Every atom was free, with no symmetry. The other functionals' values are single points on that structure and on its crystal's. By our own marks, a film keeps its phase if at most a twentieth of its middle layers' bonds break, as few are new, and as vectors they lie within 0.35 Å of the crystal's on average. A bond that moves by over 1.2 Å counts as broken.", "known_errors": ["r²SCAN+rVV10's bare surface energies, as means over Wulff shapes, against 17 measured on oxides, nearly all by calorimetry on powders: 28% off on average (our mark is 25%), and 7 are too large in size; the changes between them are 79% off (mark 50%), and 37 of 49 go the right way. This missed our marks. The measurements disagree too: monoclinic ZrO2 has 3.45 J/m² by its heat of solution (Radha et al., 2009), and 1.93 by that of adsorbing water (Drazin and Castro, 2015).", "r²SCAN+rVV10's shifts of the outer atoms, against 18 from diffraction on TiO2, Al2O3, MgO and ZnO: 64% off on average (our mark is 40%), and 12 are too large in size; 16 of 18 have the right sign. This missed our marks.", "The crystals' ionisation energies in HSE06, one-shot or self-consistent, against 9 from photoemission on oxides and GaN: 7% off on average (our mark is 10%), and 3 are too large in size; the changes between them are 71% off (mark 50%), and 24 of 27 go the right way. This missed our marks.", "A search with twice the effort, from another seed, found a lower form, by over 0.02 J/m², in 0 of 40 bare films that keep their phase. The largest gain was 0.00 J/m², or 0% of their mean surface energy.", "The records give the forms so found, but a film with no such start may have missed as much.", "In PBEsol, Quantum ESPRESSO's energies for each area differ from VASP's by 1.1% on average, in 82 of our bare films.", "On average over the 319 of our bare ZrO2 films that had both, one-shot HSE06 differs from self-consistent HSE06 by 0.2% in the energy for each area, +0.05 eV (+0.6%) in the ionisation energy and +0.12 eV (+2.4%) in the gap."], "doubts": ["Some of these results are doubtful; see the notes after them."], "thickness_at_the_crystal's_density_nm": 1.32, "r²SCAN+rVV10_phase": "Of the 56 bonds that its middle has as cut, it has broken 0, and it has made 0 new. As vectors they lie 0.08 Å from the crystal's. The coordination there is 6.9. So it keeps its phase. It is only metastable, as another film that was found lies 1.13 eV a cell (56 meV per cation) lower in r²SCAN+rVV10, at the same lattice. Of the 56 bonds that that one's middle has as cut, it has broken 12, and it has made 4 new. As vectors they lie 0.54 Å from the crystal's. The coordination there is 6.2. So it has left its phase, as it was cut. Of the compound's crystals that we calculated, each turned and strained to fit, the nearest to its middle is polar orthorhombic (Pca2₁), with the atoms a root-mean-square 0.14 Å off, and the next is non-polar orthorhombic (Pbcn), at 0.26 Å.", "energies": {"about": "The film's energy over that of its crystal, for the area of its two faces, so it's their mean.", "surface_energy_J_per_m2": {"r²SCAN+rVV10": 1.977, "r²SCAN": 1.723, "PBEsol": 1.578, "LDA": 1.803, "one-shot HSE06": 1.55, "spread_as_percent_of_the_main_value": 22}, "the_compound's_usual_phase": "monoclinic (P2₁/c)", "the_film's_energy_over_that_phase's_crystal_meV_per_cation": {"r²SCAN+rVV10": 652.9, "r²SCAN": 590.4, "PBEsol": 545.2, "LDA": 602.7, "one-shot HSE06": 549.8}, "its_own_crystal's_part_of_that_meV_per_cation": {"r²SCAN+rVV10": 21.0, "r²SCAN": 39.8, "PBEsol": 41.0, "LDA": 26.4, "one-shot HSE06": 54.5}}, "r²SCAN+rVV10_stress": {"about": "The film's stress beyond its crystal's, as the mean of its two faces. It's positive where a face would shrink, and x is along the cell's first axis.", "surface_stress_N_per_m": {"xx": -2.18, "yy": -4.24, "xy": 0.0}}, "levels_eV": {"the_top's_vacuum_over_the_bottom's": {"r²SCAN+rVV10": 0.0, "r²SCAN": 0.0, "PBEsol": 0.0, "LDA": 0.0}, "about_the_edges": "Against the vacuum beside each face. The film's own edges are its last filled and first empty levels, wherever in the film they lie. The crystal's edges are those of the bulk, placed by the mean potential at the middle layers' cations, so they leave out surface states and confinement.", "the_film's_own_edges": {"r²SCAN+rVV10": {"top": {"ionisation_energy": 8.16, "electron_affinity": 4.51}, "bottom": {"ionisation_energy": 8.16, "electron_affinity": 4.51}, "gap": 3.65}, "one-shot HSE06": {"top": {"ionisation_energy": 8.92, "electron_affinity": 4.04}, "bottom": {"ionisation_energy": 8.93, "electron_affinity": 4.04}, "gap": 4.89}}, "the_crystal's_edges": {"r²SCAN+rVV10": {"top": {"ionisation_energy": 8.93, "electron_affinity": 4.58}, "bottom": {"ionisation_energy": 8.93, "electron_affinity": 4.58}, "gap": 4.36}, "one-shot HSE06": {"top": {"ionisation_energy": 9.68, "electron_affinity": 4.11}, "bottom": {"ionisation_energy": 9.68, "electron_affinity": 4.11}, "gap": 5.57}}}, "r²SCAN+rVV10_structure": {"about": "Coordinations are Hoppe's effective ones, with their weighted bond lengths. An anion's charge is Bader's, with its hydrogens'. A face's anions are those down to 1.2 Å under its outer layer of cations.", "space_group_within_0.05_A": "P2_1/c", "its_cut_leaves_two_like_faces": true, "the_crystal": {"coordination": 6.8, "bond_A": 2.151, "bader_charge_e": 2.68, "anions": ["8 O on 3 cations at 2.12 Å, -1.33 e", "8 O on 4 cations at 2.19 Å, -1.35 e"]}, "layers_of_cations_from_the_top": {"coordination": [5.2, 6.7, 6.9, 6.7, 5.2], "bond_A": [2.061, 2.141, 2.149, 2.141, 2.062], "bader_charge_e": [2.59, 2.67, 2.68, 2.67, 2.59]}, "spacings_between_them_A": [2.522, 2.649, 2.649, 2.523], "their_changes_from_the_crystal's_percent": [-4.1, 0.7, 0.7, -4.1], "each_face's_anions_and_any_foreign_ones_inside": {"top": ["4 O on 2 cations at 1.96 Å, -1.21 e", "2 O on 3 cations at 2.10 Å, -1.33 e", "2 O on 4 cations at 2.27 Å, -1.38 e"], "bottom": ["4 O on 2 cations at 1.96 Å, -1.21 e", "2 O on 3 cations at 2.10 Å, -1.33 e", "2 O on 4 cations at 2.27 Å, -1.38 e"]}, "cell_A": [[5.085, 0.0, 0.0], [0.0, 10.068, 0.0], [0.0, 0.0, 26.6]], "fractional_positions": {"O": "0.5180 0.5119 0.7368; 0.9895 0.0120 0.7368; 0.5218 0.7859 0.7343; 0.9858 0.2859 0.7343; 0.0680 0.7834 0.6701; 0.4397 0.2834 0.6700; 0.4781 0.0183 0.6555; 0.0293 0.5184 0.6554; 0.5318 0.5166 0.6400; 0.9756 0.0166 0.6400; 0.5696 0.7652 0.6333; 0.9380 0.2651 0.6333; 0.1280 0.7121 0.5725; 0.3793 0.2121 0.5725; 0.5093 0.4767 0.5500; 0.9980 0.9767 0.5500; 0.4984 0.9746 0.5482; 0.0089 0.4747 0.5482; 0.6316 0.7132 0.5273; 0.8756 0.2132 0.5273; 0.3753 0.2850 0.4727; 0.1315 0.7850 0.4727; 0.5088 0.0236 0.4518; 0.9983 0.5235 0.4518; 0.4979 0.5215 0.4500; 0.0092 0.0215 0.4500; 0.6277 0.7861 0.4275; 0.8791 0.2861 0.4275; 0.0690 0.7332 0.3667; 0.4375 0.2332 0.3667; 0.0315 0.9818 0.3600; 0.4749 0.4818 0.3600; 0.5289 0.9801 0.3446; 0.9775 0.4800 0.3445; 0.5673 0.7150 0.3300; 0.9390 0.2150 0.3300; 0.0211 0.7126 0.2657; 0.4851 0.2126 0.2657; 0.0169 0.9866 0.2632; 0.4886 0.4865 0.2632", "Zr": "0.7619 0.8979 0.6966; 0.7457 0.3979 0.6965; 0.3562 0.6483 0.6923; 0.1514 0.1483 0.6923; 0.2466 0.8864 0.6082; 0.2610 0.3864 0.6082; 0.7357 0.1175 0.5910; 0.7717 0.6175 0.5910; 0.2470 0.1127 0.5069; 0.2602 0.6128 0.5069; 0.7602 0.8853 0.4931; 0.7469 0.3853 0.4931; 0.2354 0.3807 0.4090; 0.2714 0.8808 0.4090; 0.7462 0.6117 0.3918; 0.7605 0.1117 0.3918; 0.8555 0.8502 0.3077; 0.6507 0.3502 0.3077; 0.2611 0.6007 0.3035; 0.2449 0.1006 0.3034"}}, "notes_on_the_results": {"doubts": ["Any faces with which it leaves its phase are passed over, so its faces needn't be those that it has at other thicknesses.", "No barrier towards the lower film was calculated, so this one may only rest on a shoulder on the way there."]}, "run_times": ["a crystal's r²SCAN+rVV10 relaxation in VASP, with steps from PET-MAD, 10 runs (12 to 24 atoms): 274 to 1,537 s each on 16 vCPUs (AMD EPYC, Intel Xeon).", "a search of the faces with the learned potential PET-MAD, 6 runs (60 atoms): 195 to 560 s each on 16 vCPUs (AMD EPYC, Intel Xeon).", "a film's r²SCAN+rVV10 relaxation in VASP, with steps from PET-MAD, 4 runs (60 atoms): 453 to 923 s each on 16 vCPUs (AMD EPYC, Intel Xeon).", "relaxations with the learned potential PET-MAD, 3 runs (60 atoms): 46 to 76 s each on 8 vCPUs (AMD EPYC, Intel Xeon).", "a film's single points in VASP, in r²SCAN+rVV10, r²SCAN, PBEsol and the LDA, with Bader's charges by critic2 (60 atoms): 1,777 s on 16 vCPUs (Intel Xeon).", "a film's one-shot HSE06 single point in VASP, after one in r²SCAN+rVV10 (60 atoms): 1,639 s on 16 vCPUs (Intel Xeon).", "a crystal's single points in VASP, in r²SCAN+rVV10, r²SCAN, PBEsol and the LDA, with Bader's charges by critic2 (24 atoms): 484 s on 8 vCPUs (AMD EPYC).", "a crystal's one-shot HSE06 single point in VASP, after one in r²SCAN+rVV10, 2 runs (24 atoms): 330 to 355 s each on 16 vCPUs (AMD EPYC).", "a crystal's single points in VASP, in r²SCAN+rVV10, r²SCAN, PBEsol and the LDA, with Bader's charges by critic2, 2 runs (12 to 24 atoms): 179 to 523 s each on 16 vCPUs (AMD EPYC).", "a crystal's one-shot HSE06 single point in VASP, after one in r²SCAN+rVV10 (12 atoms): 197 s on 8 vCPUs (AMD EPYC).", "a crystal's r²SCAN+rVV10 relaxation in VASP, with steps from PET-MAD, 2 runs (12 atoms): 330 to 446 s each on 8 vCPUs (Intel Xeon)."]}